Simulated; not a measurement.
{"formula": "Ca2Mg(PO4)2·2H2O", "space_group": "P-1", "property": "refractive index and optical absorption", "method": {"name": "r²SCAN by independent particles, moved to HSE06's gap, without excitons, local fields, phonons or spin–orbit coupling", "program": "dft", "known_error": "In our tests on 54 crystals with direct gaps over 1.2 eV, it missed the refractive index measured below the gap by 3% on average, while Abbe numbers were about a quarter too high, and absorption near the edge was often only half the measured."}, "notes": ["The onsets share the error of HSE06's gap. In our tests on 19 crystals other than halides to which it gave over 6 eV, HSE06 missed the measured gap, mostly an edge of absorption, by 0.65 eV on average, and was usually too narrow.", "The remaining notes are on the crystal's structure and ground state.", "The gap in r²SCAN is typically 20 to 30% too narrow, by our tests."], "values": {"refractive_index_at_long_wavelengths": 1.63, "electronic_permittivity": 2.67, "refractive_index_at_589_nm": 1.65, "refractive_index_at_589_nm_by_polarisation": {"at 15° from a": 1.63, "nearly perpendicular to the ab plane": 1.64, "at 31° from b": 1.66}, "birefringence_at_long_wavelengths": 0.031, "birefringence_at_589_nm": 0.032, "abbe_number": 81, "onset_of_direct_absorption_at_1_per_μm_eV": 8.22, "onset_above_band_gap_eV": 0.74, "onset_of_direct_absorption_at_10_per_μm_eV": 8.9, "direct_absorption_at_589_nm_per_μm": 0, "efficiency_of_an_ideal_solar_cell_0.5_μm_thick_by_direct_absorption_percent": 0.0}, "measured": ["Measured: refractive index 1.657 (at 589 nm, greatest principal value, optical mineralogy).", "Measured: refractive index 1.642 (collinsite, single crystal, at 589 nm, middle principal value, may contain some Fe).", "Measured: refractive index 1.632 (at 589 nm, least principal value, optical mineralogy)."], "structure": {"cell": {"a": 5.438, "b": 5.718, "c": 6.779, "alpha": 107.44, "beta": 97.22, "gamma": 108.65}, "sites": [["Ca", "2i", 0.3479, 0.6987, 0.2391], ["Mg", "1a", 0, 0, 0], ["H", "2i", 0.0803, 0.1698, 0.6831], ["H", "2i", 0.1457, 0.1231, 0.3974], ["P", "2i", 0.3359, 0.6658, 0.7559], ["O", "2i", 0.0686, 0.9497, 0.2779], ["O", "2i", 0.1063, 0.666, 0.8719], ["O", "2i", 0.2799, 0.3769, 0.6144], ["O", "2i", 0.3655, 0.8425, 0.6244], ["O", "2i", 0.4038, 0.2543, 0.0713]], "relaxed_in": "r²SCAN", "starting_structure": "a measured one from the Crystallography Open Database"}, "ground_state": {"method": "r²SCAN", "program": "dft", "energy_above_hull_meV_per_atom": 0, "magnetic_order": "none"}, "notes_on_the_results": {"notes": ["Every transition is moved up by 1.13 eV, which makes the least direct gap 7.61 eV, as in HSE06. The band gap in HSE06 is 7.48 eV, and without phonons nothing is absorbed between the two.", "The transition across r²SCAN's least direct gap, at Γ, is weak: its Kane energy 2|p|²/m is 0.13 eV, as a mean over polarisations. The first transition at that point whose mean Kane energy is 1 eV or more lies 1.06 eV higher.", "Direct absorption that is under 1 per μm, but can still matter in a thick piece, begins at the least direct gap of 7.61 eV.", "Some polarisation reaches 1 per μm at 8.13 eV, and at 8.46 eV all of them do, a spread of 0.33 eV. The first polarisation lies at 33° from b and the last at 50° from a, 72° apart.", "Up to 15 eV, the mean ε₂, smoothed, has peaks of 2.8 at 9.6 eV, 3.0 at 10.7 eV and 3.1 at 12.4 eV."]}, "run_times": {"this_property": ["HSE06 single point with band energies (19 atoms, 36 k-points, bands at 6 k-points): 18 s on 16 vCPUs (AMD EPYC).", "r²SCAN single point with independent-particle optics, 2 runs (19 atoms, 100 k-points): 11 s (1 k-point for the optics, 44 empty bands) and 99 s (59 empty bands) on 16 vCPUs (AMD EPYC).", "Together these used 34 vCPU-minutes."]}}